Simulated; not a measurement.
{"formula": "Mo2Al8Si", "space_group": "C2/m", "property": "electric field gradients and quadrupole couplings", "method": {"name": "r²SCAN", "program": "dft", "known_error": "In our tests on 74 crystals, 83 quadrupole couplings of various elements lay typically 10% from the measured ones, and within 25% four times in five, though small ones can be far off."}, "notes": ["The gradients are for atoms at rest. Vzz is the tensor's principal value of largest size. A coupling is the size of eQVzz/h, for the isotope's tabulated quadrupole moment Q (Stone, IAEA, INDC(NDS)-0833, 2021). A site's number counts its element's sites in the structure's order."], "caution": "Some of these results are doubtful; see the notes after them.", "structure": {"cell": {"a": 6.704, "b": 8.086, "c": 6.752, "beta": 106.41}, "sites": [["Mo", "4i", 0.361, 0, 0.6651], ["Al", "4g", 0, 0.3046, 0], ["Al", "4i", 0.1775, 0, 0.9609], ["Al", "8j", 0.1951, 0.3061, 0.6678], ["Si", "2c", 0, 0, 0.5]], "relaxed_in": "r²SCAN", "starting_structure": "a calculated one from the Alexandria database"}, "values": {"sites": {"Mo": {"Vzz_1e21_V_per_m2": 4.17, "asymmetry": 0.33, "isotope": "95Mo", "quadrupole_coupling_size_MHz": 2.22, "highest_NQR_line_MHz": 0.651}, "Al1": {"Vzz_1e21_V_per_m2": -2.37, "asymmetry": 0.94, "Vzz_axis": "at 77° to its shortest bond (to Al)", "isotope": "27Al", "quadrupole_coupling_size_MHz": 8.4, "highest_NQR_line_MHz": 2.24}, "Al2": {"Vzz_1e21_V_per_m2": -3.3, "asymmetry": 0.62, "Vzz_axis": "towards a neighbouring Mo", "isotope": "27Al", "quadrupole_coupling_size_MHz": 11.7, "highest_NQR_line_MHz": 3.29}, "Al3": {"Vzz_1e21_V_per_m2": 3.46, "asymmetry": 0.74, "Vzz_axis": "at 81° to its shortest bond (to Mo)", "isotope": "27Al", "quadrupole_coupling_size_MHz": 12.3, "highest_NQR_line_MHz": 3.39}, "Si": {"Vzz_1e21_V_per_m2": -10.0, "asymmetry": 0.12}}}, "ground_state": {"method": "r²SCAN", "program": "dft", "energy_above_hull_meV_per_atom": 109, "magnetic_order": "none"}, "notes_on_the_results": {"notes": ["By Löwdin's projections, Al1's p orbital along the axis of Vzz holds 0.81 electrons, and the two across it 0.68 each on average; Al2's p orbital along the axis of Vzz holds 0.80 electrons, and the two across it 0.65 each on average; Al3's p orbital along the axis of Vzz holds 0.57 electrons, and the two across it 0.74 each on average. These counts move charge from anions to cations, so they compare only between sites with like neighbours, and to about 0.03 electron. In our tests an imbalance of under 0.2 electron followed the gradient poorly.", "At Mo and Si, a coarser mesh of k-points may change the gradient by up to a quarter, or by 0.04 × 10²¹ V/m² where it is small.", "Where the asymmetry is near 1, Vzz's sign and axis say little."]}, "run_times": {"this_property": ["r²SCAN single point with electric field gradients, 2 runs (11 atoms): 8 s (1,024 k-points) and 8 s (480 k-points) on 16 vCPUs (AMD EPYC).", "r²SCAN single point (11 atoms, 480 k-points): 9 s on 16 vCPUs (AMD EPYC).", "Together these used 6.7 vCPU-minutes."]}}